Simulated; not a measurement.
{"formula": "CaNi12P6", "space_group": "R-3m", "property": "orbital make-up of the electronic states", "method": {"name": "r²SCAN, with Löwdin's projections of the states", "program": "our DFT code", "known_error": "In our tests on 61 crystals, our DFT code and VASP agreed within 0.05 eV on a centre and 1 point on a share nine times in ten, but another choice of orbitals often changes a share by 10 to 60% of itself, and typically moves a centre by 0.1 eV, or by 0.3 for an early metal's d and 0.7 for a metal's p."}, "notes": ["Our DFT code projects the states on free atoms' orbitals, made orthogonal by Löwdin's method, and our own script averages over energy, so counts and shares are approximate.", "A shell's centre is the mean energy of the middle 80% of its filled states, over all its element's atoms, and its marks are the means around their 10% and 90% points. Its count includes its share of the bonds, so a formally empty shell has one too.", "Energies are from the Fermi level, and states are counted down to −12 eV, or −17 for P 3p. A shell may have gaps between its marks, so its centre is a mean and needn't be a level. Weight in a distant band can pull a mark far out, and the centre too.", "Densities of states are of both spins, and are converged to about 5%, except beside narrow peaks and in dips. Those at the Fermi level are averaged over about 0.1 eV, so beside a steep edge they take in its tail.", "The rest of the states lies in shells that aren't named, such as most elements' outer s, or in no orbital, as between the atoms. Most metals' empty p shells aren't projected on, so their neighbours' counts and shares take in part of that weight.", "The empty d shell of Ca is projected on for the shares, and not for the counts.", "The d shell of Ca is wide enough to take in part of the neighbours' states, so its weight at the Fermi level can be too high."], "structure": {"cell": {"a": 10.117, "c": 8.068}, "sites": [["Ca", "3a", 0, 0, 0], ["Ni", "18g", 0.3699, 0, 0.5], ["Ni", "18h", 0.094, 0.906, 0.3677], ["P", "18h", 0.1441, 0.8559, 0.6219]], "relaxed_in": "r²SCAN", "starting_structure": "a calculated one from the Alexandria database"}, "values": {"filled_shells": {"Ni 3d": {"electrons_per_atom": 8.9, "centre_eV": -2.58, "lower_mark_eV": -4.9, "upper_mark_eV": -1.0}, "P 3p": {"electrons_per_atom": 3.9, "centre_eV": -5.82, "lower_mark_eV": -8.0, "upper_mark_eV": -2.2}}, "states_at_the_fermi_level_per_eV_per_atom": 0.61, "mean_states_per_eV_per_atom_in_ranges_from_the_fermi_level": {"−1.5 to 0 eV": 0.85, "−0.3 to 0 eV": 0.38, "0 to 0.3 eV": 0.55, "0 to 1.5 eV": 0.4}, "shares_at_the_fermi_level_percent": {"Ni 3d": 66, "P 3p": 22, "Ca 3d": 3, "the rest": 8}, "states_at_the_fermi_level_per_eV_per_atom_of_its_element": {"Ca 3d": 0.4, "Ni 3d": 0.64, "P 3p": 0.43}}, "ground_state": {"method": "r²SCAN", "program": "our DFT code", "energy_above_hull_meV_per_atom": 98, "magnetic_order": "none"}, "notes_on_the_results": {"notes": ["Within 1.5 eV of the Fermi level the density of states, per eV and atom and averaged over about 0.1 eV, is highest (1.62) at −1.25 eV. Within 1.5 eV of the Fermi level it is lowest (0.25) at −0.25 eV."]}, "run_times": {"this_property": ["Our DFT code, r²SCAN single point with density of states, 2 runs (19 atoms, 6×6×6 k-mesh, 11×11×11 k-mesh for the density of states): 69 to 74 s each on 16 vCPUs (Intel Xeon).", "Of these, the runs added for the analysis of the shells (methods run: r²SCAN) used 18 vCPU-minutes.", "Of these, the runs added for the analysis of the Fermi level (methods run: r²SCAN) used 20 vCPU-minutes.", "A calculation may also rest on runs that weren't added for it."]}}